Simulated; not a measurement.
{"material": "amorphous Ta₀.₆La₀.₄O₁.₈N₀.₂ on Si", "family": "amorphous insulators on silicon, germanium and other cubic channels", "design": {"channel": "Si", "host": "Ta", "guest": "La", "share": 0.4, "nitrogen": 0.1}, "what": "one periodic stack of amorphous Ta₀.₆La₀.₄O₁.₈N₀.₂ and Si(001), with two interfaces", "formula": "La14Ta21N9O76Si88", "method": "A stack is periodic, with two abrupt interfaces on Si(001), and has no native oxide, interlayer, hydrogen or fixed charge. The insulator has just enough extra anions to take the electrons of the faces' cut bonds. The insulator was melted and quenched between the faces by the learned potential PET-MAD, with every mass set to 25 u, under restraints that keep the channel whole, its back bonds free of anions, the anions apart and the film unpolarised. Then r²SCAN relaxed it for up to about eight steps at one k-point, with the channel's inner planes held, and lined up the two sides by the potentials at their atoms. The insulator's edges are medians over 6 cells of the glass alone, which PET-MAD quenched and r²SCAN relaxed. They are from PBE0 with 1/ε∞ of exact exchange, in one snapshot of PET-MAD's zero-point and 300 K vibrations. The channel's edges are HSE06's at r²SCAN's lattice, with the valence edge raised as spin–orbit coupling raises r²SCAN's. The code is our DFT code, but for the channel's lattice and spin–orbit shift and the glass's ε∞, which are VASP's.", "check_against_measurements": {"summary": "This method failed its check, against internal photoemission from one group on 12 channels and photoemission from seven groups on silicon. Between channels, a change in the insulator's conduction edge over the channel's valence edge was 0.68 eV off (root mean square), where 0.5 was allowed and predicting no change gives 0.70. A change of insulator was 0.69 eV off for electrons, against 0.64, and 0.87 for holes, against 0.92. Without silica, both were about twice as far off as predicting no change. Against internal photoemission, the conduction edges of insulators other than silica lay 0.5 eV too low on silicon, on average, and 0.5 eV too high on germanium. Barriers for holes were 0.7 eV too high on average, and Al₂O₃'s and HfO₂'s on silicon 0.9 to 2.3 eV too high. Nine of the alloy channels weren't compared, SiGe among them. The channel's gap, which the barrier for electrons subtracts, is unchecked, as are the density, the permittivity and the bonds.", "properties": {}}, "caveats": ["The potential feels no long-range field, and it sets where the ions near the interface end up, and so the interface's dipole. Melting eight pairs again in r²SCAN moved their mean barriers by up to 0.7 eV, and the standard errors leave that out.", "A stack has a gap if r²SCAN gives it over 0.3 eV at its one k-point. The others are averaged in, and the mean is unsound if they are the majority.", "By our own rule, a cell is partly crystallised if its cations' strongest Bragg peak is over half a perfect crystal's. Glassy ones have 0.15 to 0.4 of it, and some lie between.", "The hybrid's gaps of these glasses can miss those of real films by about 2 eV either way. Silica's is 9.9 eV against a measured 8.9 (Afanas'ev and Stesmans, 2000)."], "against_photoemission": "This very pair wasn't compared. In the check's Ta₂O₅ on Si, the barrier for holes is 0.53 eV above one group's measured value. Nitrogen moves the valence edge, and this design may miss by another amount.", "this_stack": {"electron_barrier_ev": 1.592, "hole_barrier_ev": 2.302, "r2scan_gap_at_one_k_point_ev": 0.916}, "mean_of_all_stacks": {"electron_barrier_ev": 1.221, "hole_barrier_ev": 2.673, "percent_with_a_gap": 100.0}, "partly_crystallised": false, "strongest_bragg_peak_of_the_cations": 0.432, "mean_atom_of_the_channel_faces": {"bonds_to_insulator_anions": 1.938, "bonds_to_insulator_cations": 0.062, "bonds_along_the_face": 0.0, "share_with_under_four_bonds": 0.062}, "largest_force_left_ev_angstrom": 0.092, "quench_ps": 13.8, "structure_from_learned_potential": {"lattice_angstrom": [[10.88, 0.0, 0.0], [0.0, 10.88, 0.0], [0.0, 0.0, 31.404]], "sites_fractional": [["Si", 0.9786, 0.9735, 0.4361], ["Si", 0.265, 0.2746, 0.4339], ["Si", 0.0248, 0.5071, 0.4348], ["Si", 0.2326, 0.7227, 0.4309], ["Si", 0.5156, 0.0225, 0.4344], ["Si", 0.7119, 0.2382, 0.44], ["Si", 0.4773, 0.4783, 0.4357], ["Si", 0.7798, 0.7846, 0.4224], ["Si", 0.1241, 0.3715, 0.3881], ["Si", 0.3736, 0.1295, 0.3916], ["Si", 0.1225, 0.8723, 0.3916], ["Si", 0.378, 0.6206, 0.3895], ["Si", 0.6154, 0.3712, 0.3913], ["Si", 0.8721, 0.1297, 0.3966], ["Si", 0.6153, 0.877, 0.3897], ["Si", 0.8752, 0.6153, 0.3927], ["Si", 0.9942, 0.2462, 0.348], ["Si", 0.249, 0.9995, 0.3485], ["Si", 0.9985, 0.7469, 0.3474], ["Si", 0.25, 0.4991, 0.3458], ["Si", 0.498, 0.2478, 0.3459], ["Si", 0.7515, 0.0049, 0.3486], ["Si", 0.4976, 0.7482, 0.3463], ["Si", 0.746, 0.496, 0.3485], ["Si", 0.125, 0.125, 0.3031], ["Si", 0.375, 0.375, 0.3031], ["Si", 0.125, 0.625, 0.3031], ["Si", 0.375, 0.875, 0.3031], ["Si", 0.625, 0.125, 0.3031], ["Si", 0.875, 0.375, 0.3031], ["Si", 0.625, 0.625, 0.3031], ["Si", 0.875, 0.875, 0.3031], ["Si", 0.0, 0.0, 0.2598], ["Si", 0.25, 0.25, 0.2598], ["Si", 0.0, 0.5, 0.2598], ["Si", 0.25, 0.75, 0.2598], ["Si", 0.5, 0.0, 0.2598], ["Si", 0.75, 0.25, 0.2598], ["Si", 0.5, 0.5, 0.2598], ["Si", 0.75, 0.75, 0.2598], ["Si", 0.125, 0.375, 0.2165], ["Si", 0.375, 0.125, 0.2165], ["Si", 0.125, 0.875, 0.2165], ["Si", 0.375, 0.625, 0.2165], ["Si", 0.625, 0.375, 0.2165], ["Si", 0.875, 0.125, 0.2165], ["Si", 0.625, 0.875, 0.2165], ["Si", 0.875, 0.625, 0.2165], ["Si", 0.0, 0.25, 0.1732], ["Si", 0.25, 0.0, 0.1732], ["Si", 0.0, 0.75, 0.1732], ["Si", 0.25, 0.5, 0.1732], ["Si", 0.5, 0.25, 0.1732], ["Si", 0.75, 0.0, 0.1732], ["Si", 0.5, 0.75, 0.1732], ["Si", 0.75, 0.5, 0.1732], ["Si", 0.125, 0.125, 0.1299], ["Si", 0.375, 0.375, 0.1299], ["Si", 0.125, 0.625, 0.1299], ["Si", 0.375, 0.875, 0.1299], ["Si", 0.625, 0.125, 0.1299], ["Si", 0.875, 0.375, 0.1299], ["Si", 0.625, 0.625, 0.1299], ["Si", 0.875, 0.875, 0.1299], ["Si", 0.0083, 0.9963, 0.0866], ["Si", 0.2458, 0.2494, 0.0854], ["Si", 0.0005, 0.5026, 0.0841], ["Si", 0.2499, 0.7466, 0.0862], ["Si", 0.4989, 0.0016, 0.0845], ["Si", 0.7521, 0.2448, 0.0871], ["Si", 0.5024, 0.5006, 0.0867], ["Si", 0.7489, 0.7497, 0.0849], ["Si", 0.1266, 0.3757, 0.0398], ["Si", 0.3611, 0.1187, 0.0409], ["Si", 0.1275, 0.8687, 0.0414], ["Si", 0.3784, 0.6252, 0.0427], ["Si", 0.6224, 0.3665, 0.0452], ["Si", 0.8848, 0.1228, 0.0448], ["Si", 0.6277, 0.8777, 0.0402], ["Si", 0.8709, 0.6248, 0.0393], ["Si", 0.9763, 0.2684, 0.9988], ["Si", 0.2643, 0.97, 0.9941], ["Si", 0.9797, 0.7731, 0.9962], ["Si", 0.2742, 0.4847, 0.9985], ["Si", 0.4738, 0.2632, 0.003], ["Si", 0.7797, 0.9885, 0.0004], ["Si", 0.4819, 0.7678, 0.9983], ["Si", 0.7607, 0.4685, 0.0002], ["N", 0.858, 0.8808, 0.4521], ["O", 0.0107, 0.3287, 0.6561], ["O", 0.0099, 0.9246, 0.8129], ["O", 0.7319, 0.118, 0.5828], ["O", 0.3247, 0.2052, 0.5677], ["O", 0.1859, 0.8259, 0.7466], ["O", 0.6379, 0.416, 0.7918], ["O", 0.6074, 0.5804, 0.8755], ["O", 0.523, 0.8658, 0.8455], ["Ta", 0.3637, 0.136, 0.8487], ["La", 0.7353, 0.2442, 0.826], ["O", 0.2936, 0.3383, 0.6459], ["O", 0.5211, 0.1237, 0.8228], ["O", 0.1507, 0.4143, 0.8125], ["O", 0.4196, 0.8098, 0.6886], ["La", 0.503, 0.4159, 0.9134], ["O", 0.728, 0.8457, 0.5553], ["Ta", 0.2645, 0.8727, 0.6899], ["Ta", 0.9713, 0.2853, 0.7115], ["O", 0.4524, 0.0448, 0.9018], ["N", 0.5689, 0.9741, 0.7498], ["O", 0.8889, 0.1335, 0.711], ["La", 0.7622, 0.6839, 0.9177], ["Ta", 0.088, 0.5896, 0.9137], ["La", 0.1364, 0.4858, 0.6402], ["O", 0.3842, 0.3814, 0.9844], ["N", 0.9823, 0.9729, 0.5721], ["O", 0.3283, 0.478, 0.5758], ["O", 0.0167, 0.2172, 0.951], ["Ta", 0.395, 0.3295, 0.5959], ["O", 0.0616, 0.4972, 0.7199], ["La", 0.6092, 0.7637, 0.7148], ["O", 0.5271, 0.6896, 0.784], ["O", 0.7964, 0.36, 0.5803], ["Ta", 0.0652, 0.2593, 0.8949], ["O", 0.9657, 0.7826, 0.6293], ["O", 0.1835, 0.9992, 0.9522], ["O", 0.1287, 0.6159, 0.4448], ["Ta", 0.6856, 0.2528, 0.6164], ["N", 0.5426, 0.5077, 0.4834], ["O", 0.6255, 0.5776, 0.5683], ["O", 0.9298, 0.5418, 0.8941], ["Ta", 0.6184, 0.9704, 0.8082], ["O", 0.7473, 0.083, 0.961], ["O", 0.112, 0.243, 0.7394], ["Ta", 0.8996, 0.7965, 0.8145], ["O", 0.9968, 0.6813, 0.7794], ["O", 0.014, 0.4502, 0.4828], ["O", 0.8714, 0.3715, 0.9878], ["Ta", 0.6116, 0.572, 0.8154], ["O", 0.3558, 0.3914, 0.447], ["La", 0.3919, 0.2179, 0.7028], ["O", 0.3601, 0.3981, 0.7383], ["O", 0.6463, 0.7764, 0.6352], ["Ta", 0.6476, 0.4446, 0.5241], ["O", 0.4276, 0.4942, 0.8294], ["Ta", 0.3121, 0.411, 0.7941], ["O", 0.7087, 0.0525, 0.8641], ["La", 0.2071, 0.5503, 0.5203], ["O", 0.2023, 0.8971, 0.6331], ["O", 0.634, 0.9085, 0.924], ["O", 0.7467, 0.3476, 0.6668], ["O", 0.6107, 0.2365, 0.7306], ["Ta", 0.083, 0.8416, 0.5925], ["O", 0.2362, 0.9365, 0.5438], ["Ta", 0.701, 0.39, 0.7239], ["O", 0.8967, 0.7994, 0.8729], ["O", 0.7481, 0.849, 0.7953], ["N", 0.275, 0.0342, 0.7095], ["O", 0.1858, 0.6791, 0.6821], ["Ta", 0.1327, 0.6437, 0.7377], ["O", 0.1649, 0.1372, 0.8722], ["La", 0.1394, 0.1304, 0.5365], ["O", 0.0583, 0.4389, 0.5677], ["O", 0.138, 0.6749, 0.8661], ["O", 0.2843, 0.9828, 0.8266], ["O", 0.6254, 0.1149, 0.451], ["O", 0.937, 0.2807, 0.8566], ["O", 0.649, 0.2652, 0.8932], ["O", 0.3127, 0.2266, 0.798], ["La", 0.1132, 0.8993, 0.8937], ["O", 0.7221, 0.3035, 0.4871], ["La", 0.8331, 0.0288, 0.5199], ["O", 0.7805, 0.622, 0.8173], ["La", 0.1491, 0.0529, 0.7706], ["N", 0.0324, 0.7245, 0.9483], ["O", 0.2128, 0.2223, 0.4772], ["Ta", 0.9202, 0.3905, 0.5373], ["N", 0.296, 0.7485, 0.4798], ["O", 0.0296, 0.0263, 0.4805], ["O", 0.5236, 0.7135, 0.9501], ["O", 0.5168, 0.2603, 0.6382], ["La", 0.8154, 0.9427, 0.6288], ["La", 0.3407, 0.7684, 0.8161], ["O", 0.692, 0.511, 0.957], ["O", 0.3744, 0.2784, 0.8806], ["Ta", 0.615, 0.743, 0.5794], ["Ta", 0.4624, 0.8665, 0.9174], ["O", 0.2612, 0.595, 0.7727], ["O", 0.3203, 0.8084, 0.8897], ["N", 0.8553, 0.369, 0.7524], ["N", 0.3904, 0.8851, 0.9764], ["O", 0.4564, 0.9691, 0.4792], ["O", 0.4575, 0.7916, 0.5596], ["O", 0.8698, 0.8764, 0.982], ["O", 0.8064, 0.5156, 0.5162], ["O", 0.2267, 0.55, 0.9554], ["O", 0.5316, 0.2113, 0.9592], ["O", 0.6912, 0.1121, 0.6612], ["Ta", 0.6296, 0.0992, 0.9163], ["Ta", 0.3626, 0.865, 0.5154], ["O", 0.566, 0.3333, 0.567], ["O", 0.1373, 0.4076, 0.9002], ["O", 0.9433, 0.2253, 0.5263], ["O", 0.6527, 0.5519, 0.7182], ["Ta", 0.7093, 0.0667, 0.7219], ["La", 0.9582, 0.479, 0.8139], ["O", 0.758, 0.0839, 0.7822], ["O", 0.1313, 0.6991, 0.561], ["O", 0.7683, 0.912, 0.7024]]}, "structure_after_r2scan": {"lattice_angstrom": [[10.88, 0.0, 0.0], [0.0, 10.88, 0.0], [0.0, 0.0, 31.404]], "sites_fractional": [["Si", 0.9824, 0.9769, 0.4353], ["Si", 0.2668, 0.2798, 0.434], ["Si", 0.0274, 0.5102, 0.4334], ["Si", 0.2363, 0.7234, 0.4312], ["Si", 0.5173, 0.0268, 0.4333], ["Si", 0.7145, 0.2397, 0.4399], ["Si", 0.4801, 0.4813, 0.4355], ["Si", 0.7807, 0.7881, 0.4223], ["Si", 0.1252, 0.3727, 0.3877], ["Si", 0.374, 0.1333, 0.3918], ["Si", 0.1259, 0.8736, 0.392], ["Si", 0.3803, 0.6227, 0.3894], ["Si", 0.6172, 0.3722, 0.3914], ["Si", 0.8736, 0.1316, 0.3964], ["Si", 0.615, 0.8792, 0.3895], ["Si", 0.8764, 0.6175, 0.3924], ["Si", 0.9952, 0.2475, 0.3475], ["Si", 0.2507, 0.0008, 0.3484], ["Si", 0.001, 0.7485, 0.3473], ["Si", 0.2516, 0.5001, 0.3457], ["Si", 0.4992, 0.2492, 0.3458], ["Si", 0.7529, 0.0062, 0.3484], ["Si", 0.4986, 0.7496, 0.3459], ["Si", 0.7473, 0.497, 0.3482], ["Si", 0.125, 0.125, 0.3031], ["Si", 0.375, 0.375, 0.3031], ["Si", 0.125, 0.625, 0.3031], ["Si", 0.375, 0.875, 0.3031], ["Si", 0.625, 0.125, 0.3031], ["Si", 0.875, 0.375, 0.3031], ["Si", 0.625, 0.625, 0.3031], ["Si", 0.875, 0.875, 0.3031], ["Si", 0.0, 0.0, 0.2598], ["Si", 0.25, 0.25, 0.2598], ["Si", 0.0, 0.5, 0.2598], ["Si", 0.25, 0.75, 0.2598], ["Si", 0.5, 0.0, 0.2598], ["Si", 0.75, 0.25, 0.2598], ["Si", 0.5, 0.5, 0.2598], ["Si", 0.75, 0.75, 0.2598], ["Si", 0.125, 0.375, 0.2165], ["Si", 0.375, 0.125, 0.2165], ["Si", 0.125, 0.875, 0.2165], ["Si", 0.375, 0.625, 0.2165], ["Si", 0.625, 0.375, 0.2165], ["Si", 0.875, 0.125, 0.2165], ["Si", 0.625, 0.875, 0.2165], ["Si", 0.875, 0.625, 0.2165], ["Si", 0.0, 0.25, 0.1732], ["Si", 0.25, 0.0, 0.1732], ["Si", 0.0, 0.75, 0.1732], ["Si", 0.25, 0.5, 0.1732], ["Si", 0.5, 0.25, 0.1732], ["Si", 0.75, 0.0, 0.1732], ["Si", 0.5, 0.75, 0.1732], ["Si", 0.75, 0.5, 0.1732], ["Si", 0.125, 0.125, 0.1299], ["Si", 0.375, 0.375, 0.1299], ["Si", 0.125, 0.625, 0.1299], ["Si", 0.375, 0.875, 0.1299], ["Si", 0.625, 0.125, 0.1299], ["Si", 0.875, 0.375, 0.1299], ["Si", 0.625, 0.625, 0.1299], ["Si", 0.875, 0.875, 0.1299], ["Si", 0.0073, 0.9979, 0.0868], ["Si", 0.2468, 0.2486, 0.0858], ["Si", 0.0002, 0.503, 0.0847], ["Si", 0.2496, 0.7476, 0.0862], ["Si", 0.4973, 0.0022, 0.0842], ["Si", 0.7515, 0.2461, 0.0873], ["Si", 0.5016, 0.5017, 0.0867], ["Si", 0.7478, 0.7512, 0.085], ["Si", 0.1266, 0.3758, 0.0412], ["Si", 0.3608, 0.1199, 0.0399], ["Si", 0.1283, 0.8721, 0.0417], ["Si", 0.3777, 0.6269, 0.0421], ["Si", 0.6224, 0.3686, 0.0453], ["Si", 0.8845, 0.1251, 0.0448], ["Si", 0.625, 0.878, 0.0398], ["Si", 0.8714, 0.6262, 0.0402], ["Si", 0.9766, 0.2727, 0.9995], ["Si", 0.2623, 0.9721, 0.9929], ["Si", 0.9797, 0.7758, 0.998], ["Si", 0.2741, 0.4826, 0.9998], ["Si", 0.4751, 0.2659, 0.0029], ["Si", 0.7782, 0.9895, 0.0013], ["Si", 0.4798, 0.7696, 0.9967], ["Si", 0.7608, 0.4716, 0.001], ["N", 0.8585, 0.888, 0.4503], ["O", 0.0244, 0.3362, 0.6548], ["O", 0.0281, 0.9186, 0.8136], ["O", 0.7401, 0.1227, 0.5825], ["O", 0.3284, 0.1993, 0.5712], ["O", 0.1949, 0.8304, 0.7446], ["O", 0.6533, 0.4232, 0.792], ["O", 0.6264, 0.5884, 0.8743], ["O", 0.5355, 0.8773, 0.8435], ["Ta", 0.3726, 0.1495, 0.8458], ["La", 0.7454, 0.2535, 0.8274], ["O", 0.3111, 0.3441, 0.649], ["O", 0.5343, 0.1332, 0.8226], ["O", 0.1657, 0.4318, 0.805], ["O", 0.4346, 0.8126, 0.6919], ["La", 0.5152, 0.4271, 0.9129], ["O", 0.7389, 0.8497, 0.5543], ["Ta", 0.2795, 0.8749, 0.6893], ["Ta", 0.0034, 0.305, 0.7122], ["O", 0.457, 0.0502, 0.9011], ["N", 0.5924, 0.9901, 0.7492], ["O", 0.9219, 0.1487, 0.7174], ["La", 0.7683, 0.6967, 0.9209], ["Ta", 0.0852, 0.5922, 0.916], ["La", 0.1543, 0.494, 0.6365], ["O", 0.3858, 0.3836, 0.9842], ["N", 0.9939, 0.973, 0.5717], ["O", 0.3285, 0.4701, 0.5764], ["O", 0.0252, 0.2265, 0.9522], ["Ta", 0.4031, 0.3241, 0.5976], ["O", 0.0865, 0.4947, 0.7161], ["La", 0.6329, 0.7777, 0.7147], ["O", 0.5449, 0.7026, 0.7835], ["O", 0.8031, 0.3634, 0.579], ["Ta", 0.0767, 0.26, 0.8955], ["O", 0.9806, 0.7917, 0.6315], ["O", 0.1806, 0.9999, 0.9511], ["O", 0.1305, 0.6185, 0.4443], ["Ta", 0.697, 0.2575, 0.6176], ["N", 0.5472, 0.5076, 0.4832], ["O", 0.6371, 0.5838, 0.5678], ["O", 0.9269, 0.5414, 0.8989], ["Ta", 0.6352, 0.982, 0.8081], ["O", 0.7501, 0.0827, 0.9611], ["O", 0.1488, 0.2519, 0.7352], ["Ta", 0.9098, 0.794, 0.8136], ["O", 0.0107, 0.6809, 0.777], ["O", 0.0174, 0.4498, 0.4809], ["O", 0.8708, 0.3742, 0.9881], ["Ta", 0.6281, 0.5817, 0.814], ["O", 0.3553, 0.3989, 0.4466], ["La", 0.4078, 0.2207, 0.7065], ["O", 0.3979, 0.4111, 0.7384], ["O", 0.6573, 0.7881, 0.6349], ["Ta", 0.6528, 0.4489, 0.5245], ["O", 0.4443, 0.5087, 0.8289], ["Ta", 0.3327, 0.4288, 0.7916], ["O", 0.7179, 0.0588, 0.8653], ["La", 0.2133, 0.5476, 0.5197], ["O", 0.2195, 0.9029, 0.632], ["O", 0.6336, 0.9118, 0.9243], ["O", 0.7481, 0.3689, 0.6661], ["O", 0.6398, 0.2448, 0.732], ["Ta", 0.0974, 0.8434, 0.5933], ["O", 0.2414, 0.933, 0.5426], ["Ta", 0.7237, 0.405, 0.7254], ["O", 0.8999, 0.8029, 0.8723], ["O", 0.764, 0.857, 0.7938], ["N", 0.2906, 0.0359, 0.7101], ["O", 0.1952, 0.6861, 0.6802], ["Ta", 0.1458, 0.6454, 0.7362], ["O", 0.1821, 0.1433, 0.8725], ["La", 0.1456, 0.1296, 0.5365], ["O", 0.0634, 0.4388, 0.5656], ["O", 0.1293, 0.6745, 0.8672], ["O", 0.296, 0.9987, 0.8206], ["O", 0.6274, 0.117, 0.4511], ["O", 0.95, 0.2764, 0.8565], ["O", 0.6561, 0.2715, 0.8942], ["O", 0.3291, 0.2444, 0.7966], ["La", 0.115, 0.8978, 0.8911], ["O", 0.7291, 0.3032, 0.4872], ["La", 0.8387, 0.0308, 0.5193], ["O", 0.7994, 0.628, 0.8159], ["La", 0.149, 0.0559, 0.7663], ["N", 0.0303, 0.7285, 0.9496], ["O", 0.2176, 0.2315, 0.4785], ["Ta", 0.9254, 0.3905, 0.5352], ["N", 0.3024, 0.7422, 0.4803], ["O", 0.0348, 0.0286, 0.4796], ["O", 0.5216, 0.717, 0.9486], ["O", 0.5279, 0.2477, 0.6381], ["La", 0.8282, 0.9488, 0.6277], ["La", 0.3573, 0.7889, 0.8096], ["O", 0.6923, 0.5183, 0.9582], ["O", 0.3865, 0.2885, 0.8797], ["Ta", 0.6258, 0.7491, 0.5791], ["Ta", 0.4617, 0.8731, 0.916], ["O", 0.2834, 0.6073, 0.7689], ["O", 0.3248, 0.8165, 0.8846], ["N", 0.8795, 0.3848, 0.7523], ["N", 0.3883, 0.887, 0.9753], ["O", 0.455, 0.9713, 0.4773], ["O", 0.4691, 0.7963, 0.5582], ["O", 0.8674, 0.8759, 0.9835], ["O", 0.8109, 0.5167, 0.5145], ["O", 0.2206, 0.5434, 0.9566], ["O", 0.5352, 0.214, 0.9594], ["O", 0.7289, 0.1294, 0.6624], ["Ta", 0.6328, 0.1043, 0.9165], ["Ta", 0.3694, 0.8636, 0.5144], ["O", 0.5716, 0.3401, 0.5685], ["O", 0.1376, 0.4142, 0.8939], ["O", 0.95, 0.2244, 0.5263], ["O", 0.6825, 0.5706, 0.7244], ["Ta", 0.7406, 0.0826, 0.7238], ["La", 0.9778, 0.4854, 0.8203], ["O", 0.7813, 0.0913, 0.785], ["O", 0.1447, 0.6917, 0.5661], ["O", 0.7941, 0.9264, 0.703]]}, "definitions": "The barrier for holes is the channel's valence edge less the insulator's, and that for electrons is the insulator's conduction edge less the channel's. By our own rule, the glass's valence edge passes over one filled level for every 20 anions, which in oxides usually puts it 0.2 to 0.7 eV under the highest, and with nitrogen can put it further. Its conduction edge passes over up to as many empty levels that are spread over fewer than ten atoms.", "run_times": ["r²SCAN and HSE06 on the channel's crystal in our DFT code (8 atoms): 26 s on 16 vCPUs (Intel Xeon).", "melt, quench and vibrations of the glass with PET-MAD, 6 runs (96 atoms): 1,421 to 2,317 s each on 4 vCPUs (AMD EPYC).", "r²SCAN relaxation of the glass in our DFT code, 6 runs (96 atoms): 282 to 469 s each on 16 vCPUs (AMD EPYC, Intel Xeon).", "levels of the glass in our DFT code, once with HSE06 and twice with dielectric-dependent PBE0, 6 runs (96 atoms): 213 to 388 s each on 16 vCPUs (AMD EPYC).", "melt and quench of the insulator on the channel with PET-MAD, 10 runs (208 atoms): 756 to 1,163 s each on 16 vCPUs (AMD EPYC).", "r²SCAN relaxation of the stack in our DFT code, 10 runs (208 atoms): 144 to 258 s each on 16 vCPUs (AMD EPYC, Intel Xeon)."]}